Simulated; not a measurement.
{"material": "amorphous Al₀.₅Sn₀.₅O₁.₀₇N₀.₄₆ on Si", "family": "amorphous insulators on silicon, germanium and other cubic channels", "design": {"channel": "Si", "host": "Al", "guest": "Sn", "share": 0.5, "nitrogen": 0.3}, "what": "one periodic stack of amorphous Al₀.₅Sn₀.₅O₁.₀₇N₀.₄₆ and Si(001), with two interfaces", "formula": "Al27Sn27N29O67Si88", "method": "A stack is periodic, with two abrupt interfaces on Si(001), and has no native oxide, interlayer, hydrogen or fixed charge. The insulator has just enough extra anions to take the electrons of the faces' cut bonds. The insulator was melted and quenched between the faces by the learned potential PET-MAD, with every mass set to 25 u, under restraints that keep the channel whole, its back bonds free of anions, the anions apart and the film unpolarised. Then r²SCAN relaxed it for up to about eight steps at one k-point, with the channel's inner planes held, and lined up the two sides by the potentials at their atoms. The insulator's edges are medians over 6 cells of the glass alone, which PET-MAD quenched and r²SCAN relaxed. They are from PBE0 with 1/ε∞ of exact exchange, in one snapshot of PET-MAD's zero-point and 300 K vibrations. The channel's edges are HSE06's at r²SCAN's lattice, with the valence edge raised as spin–orbit coupling raises r²SCAN's. The code is our DFT code, but for the channel's lattice and spin–orbit shift and the glass's ε∞, which are VASP's.", "check_against_measurements": {"summary": "This method failed its check, against internal photoemission from one group on 12 channels and photoemission from seven groups on silicon. Between channels, a change in the insulator's conduction edge over the channel's valence edge was 0.68 eV off (root mean square), where 0.5 was allowed and predicting no change gives 0.70. A change of insulator was 0.69 eV off for electrons, against 0.64, and 0.87 for holes, against 0.92. Without silica, both were about twice as far off as predicting no change. Against internal photoemission, the conduction edges of insulators other than silica lay 0.5 eV too low on silicon, on average, and 0.5 eV too high on germanium. Barriers for holes were 0.7 eV too high on average, and Al₂O₃'s and HfO₂'s on silicon 0.9 to 2.3 eV too high. Nine of the alloy channels weren't compared, SiGe among them. The channel's gap, which the barrier for electrons subtracts, is unchecked, as are the density, the permittivity and the bonds.", "properties": {}}, "caveats": ["The potential feels no long-range field, and it sets where the ions near the interface end up, and so the interface's dipole. Melting eight pairs again in r²SCAN moved their mean barriers by up to 0.7 eV, and the standard errors leave that out.", "A stack has a gap if r²SCAN gives it over 0.3 eV at its one k-point. The others are averaged in, and the mean is unsound if they are the majority.", "By our own rule, a cell is partly crystallised if its cations' strongest Bragg peak is over half a perfect crystal's. Glassy ones have 0.15 to 0.4 of it, and some lie between.", "The hybrid's gaps of these glasses can miss those of real films by about 2 eV either way. Silica's is 9.9 eV against a measured 8.9 (Afanas'ev and Stesmans, 2000)."], "against_photoemission": "This very pair wasn't compared. In the check's Al₂O₃ on Si, the insulator's conduction edge over the channel's valence edge is 1.37 eV below the median of 4 series of measurements (whose values span 0.6 eV), and the barrier for holes is 1.87 eV above the median of 6 series of measurements (whose values span 1.0 eV). In the check's Al₂Hf₂O₇ on Si, the insulator's conduction edge over the channel's valence edge is 0.76 eV below one group's measured value, and the barrier for holes is 1.77 eV above one group's measured value. In the check's AlLaO₃ on Si, the insulator's conduction edge over the channel's valence edge is within 0.1 eV of one group's measured value, and the barrier for holes is 0.36 eV above what follows from that group's gap of the insulator. Nitrogen moves the valence edge, and this design may miss by another amount.", "this_stack": {"electron_barrier_ev": null, "hole_barrier_ev": null, "r2scan_gap_at_one_k_point_ev": 0.026}, "mean_of_all_stacks": {"electron_barrier_ev": null, "hole_barrier_ev": null, "percent_with_a_gap": 10.0}, "partly_crystallised": false, "strongest_bragg_peak_of_the_cations": 0.205, "mean_atom_of_the_channel_faces": {"bonds_to_insulator_anions": 2.125, "bonds_to_insulator_cations": 0.062, "bonds_along_the_face": 0.0, "share_with_under_four_bonds": 0.0}, "largest_force_left_ev_angstrom": 0.359, "quench_ps": 13.8, "structure_from_learned_potential": {"lattice_angstrom": [[10.88, 0.0, 0.0], [0.0, 10.88, 0.0], [0.0, 0.0, 32.119]], "sites_fractional": [["Si", 0.9742, 0.9509, 0.4272], ["Si", 0.2557, 0.2629, 0.4143], ["Si", 0.0153, 0.5252, 0.4241], ["Si", 0.2348, 0.7243, 0.4239], ["Si", 0.5265, 0.0192, 0.4329], ["Si", 0.7335, 0.2337, 0.4279], ["Si", 0.4673, 0.4571, 0.4223], ["Si", 0.7645, 0.7604, 0.4151], ["Si", 0.1176, 0.3829, 0.3781], ["Si", 0.3809, 0.1159, 0.3824], ["Si", 0.1249, 0.8667, 0.3806], ["Si", 0.3765, 0.6178, 0.3821], ["Si", 0.625, 0.3667, 0.3816], ["Si", 0.8795, 0.1194, 0.387], ["Si", 0.6195, 0.8824, 0.3816], ["Si", 0.8795, 0.6221, 0.3764], ["Si", 0.9956, 0.246, 0.3403], ["Si", 0.2498, 0.9972, 0.34], ["Si", 0.002, 0.7498, 0.3366], ["Si", 0.2497, 0.5019, 0.3376], ["Si", 0.4988, 0.245, 0.3387], ["Si", 0.7514, 0.0039, 0.3405], ["Si", 0.4988, 0.7501, 0.3403], ["Si", 0.7467, 0.4961, 0.3389], ["Si", 0.125, 0.125, 0.2964], ["Si", 0.375, 0.375, 0.2964], ["Si", 0.125, 0.625, 0.2964], ["Si", 0.375, 0.875, 0.2964], ["Si", 0.625, 0.125, 0.2964], ["Si", 0.875, 0.375, 0.2964], ["Si", 0.625, 0.625, 0.2964], ["Si", 0.875, 0.875, 0.2964], ["Si", 0.0, 0.0, 0.254], ["Si", 0.25, 0.25, 0.254], ["Si", 0.0, 0.5, 0.254], ["Si", 0.25, 0.75, 0.254], ["Si", 0.5, 0.0, 0.254], ["Si", 0.75, 0.25, 0.254], ["Si", 0.5, 0.5, 0.254], ["Si", 0.75, 0.75, 0.254], ["Si", 0.125, 0.375, 0.2117], ["Si", 0.375, 0.125, 0.2117], ["Si", 0.125, 0.875, 0.2117], ["Si", 0.375, 0.625, 0.2117], ["Si", 0.625, 0.375, 0.2117], ["Si", 0.875, 0.125, 0.2117], ["Si", 0.625, 0.875, 0.2117], ["Si", 0.875, 0.625, 0.2117], ["Si", 0.0, 0.25, 0.1694], ["Si", 0.25, 0.0, 0.1694], ["Si", 0.0, 0.75, 0.1694], ["Si", 0.25, 0.5, 0.1694], ["Si", 0.5, 0.25, 0.1694], ["Si", 0.75, 0.0, 0.1694], ["Si", 0.5, 0.75, 0.1694], ["Si", 0.75, 0.5, 0.1694], ["Si", 0.125, 0.125, 0.127], ["Si", 0.375, 0.375, 0.127], ["Si", 0.125, 0.625, 0.127], ["Si", 0.375, 0.875, 0.127], ["Si", 0.625, 0.125, 0.127], ["Si", 0.875, 0.375, 0.127], ["Si", 0.625, 0.625, 0.127], ["Si", 0.875, 0.875, 0.127], ["Si", 0.9967, 0.9982, 0.0829], ["Si", 0.2477, 0.2566, 0.086], ["Si", 0.9988, 0.5037, 0.0826], ["Si", 0.2432, 0.7565, 0.0844], ["Si", 0.4997, 0.0018, 0.0842], ["Si", 0.7505, 0.2507, 0.0833], ["Si", 0.4991, 0.5001, 0.0859], ["Si", 0.7576, 0.7463, 0.083], ["Si", 0.1332, 0.3843, 0.0422], ["Si", 0.3701, 0.1324, 0.0448], ["Si", 0.1125, 0.8678, 0.0386], ["Si", 0.3848, 0.6394, 0.0473], ["Si", 0.6204, 0.3769, 0.0426], ["Si", 0.8774, 0.1284, 0.0401], ["Si", 0.639, 0.8856, 0.0441], ["Si", 0.8801, 0.6246, 0.0358], ["Si", 0.0159, 0.2428, 0.9978], ["Si", 0.221, 0.0302, 0.0045], ["Si", 0.0678, 0.7112, 0.9762], ["Si", 0.2654, 0.5105, 0.9913], ["Si", 0.5166, 0.2282, 0.9994], ["Si", 0.7325, 0.0259, 0.9952], ["Si", 0.5289, 0.7463, 0.0043], ["Si", 0.7158, 0.5193, 0.9961], ["N", 0.6829, 0.4593, 0.9466], ["Al", 0.4181, 0.9214, 0.9353], ["O", 0.6823, 0.6613, 0.4407], ["Sn", 0.9877, 0.9118, 0.8939], ["N", 0.9432, 0.326, 0.9589], ["Sn", 0.3493, 0.6809, 0.7689], ["N", 0.0314, 0.2368, 0.6087], ["O", 0.4117, 0.5128, 0.979], ["O", 0.0271, 0.9304, 0.5813], ["O", 0.9254, 0.3772, 0.5478], ["O", 0.6767, 0.845, 0.8816], ["Sn", 0.7523, 0.7807, 0.6382], ["N", 0.7078, 0.9327, 0.7312], ["Al", 0.2832, 0.3788, 0.6958], ["N", 0.5167, 0.4816, 0.5732], ["Al", 0.8774, 0.3082, 0.5985], ["N", 0.8647, 0.8506, 0.4384], ["Sn", 0.9622, 0.578, 0.5972], ["N", 0.1136, 0.0635, 0.7198], ["Al", 0.086, 0.3315, 0.5562], ["O", 0.3579, 0.3588, 0.4356], ["Al", 0.2045, 0.1234, 0.8492], ["Al", 0.2075, 0.1067, 0.9326], ["Al", 0.1664, 0.8846, 0.4936], ["Sn", 0.5666, 0.021, 0.6865], ["O", 0.6304, 0.642, 0.9932], ["O", 0.5336, 0.2527, 0.852], ["Sn", 0.0662, 0.1805, 0.6692], ["Al", 0.48, 0.544, 0.6306], ["Al", 0.5114, 0.4474, 0.9425], ["Al", 0.9914, 0.3587, 0.8421], ["O", 0.4262, 0.4646, 0.8932], ["N", 0.7349, 0.6771, 0.6888], ["N", 0.489, 0.9744, 0.4815], ["O", 0.4772, 0.2845, 0.9502], ["O", 0.1282, 0.0238, 0.6391], ["O", 0.2208, 0.3097, 0.5237], ["Al", 0.2075, 0.6604, 0.6608], ["O", 0.7383, 0.0575, 0.8499], ["O", 0.1167, 0.2552, 0.8296], ["N", 0.8851, 0.0735, 0.7773], ["Al", 0.1, 0.5045, 0.743], ["Sn", 0.4319, 0.8088, 0.5088], ["O", 0.1968, 0.531, 0.694], ["O", 0.5143, 0.4866, 0.4702], ["O", 0.3602, 0.8433, 0.8893], ["Sn", 0.1118, 0.848, 0.7925], ["O", 0.9978, 0.4534, 0.7965], ["N", 0.6166, 0.1206, 0.9903], ["O", 0.2993, 0.561, 0.5098], ["Al", 0.6879, 0.0057, 0.9025], ["O", 0.1204, 0.0485, 0.891], ["O", 0.4316, 0.0266, 0.731], ["O", 0.6115, 0.4453, 0.6529], ["Sn", 0.9101, 0.8502, 0.5365], ["N", 0.6508, 0.1969, 0.7848], ["O", 0.7327, 0.5211, 0.5196], ["N", 0.1977, 0.4198, 0.9553], ["Al", 0.4731, 0.5326, 0.8456], ["O", 0.2049, 0.6509, 0.9856], ["Sn", 0.6794, 0.0077, 0.793], ["Sn", 0.7805, 0.4999, 0.6799], ["N", 0.3899, 0.9798, 0.6528], ["O", 0.2487, 0.2344, 0.6662], ["N", 0.9303, 0.1709, 0.7824], ["O", 0.7405, 0.2363, 0.5887], ["O", 0.1256, 0.6227, 0.4339], ["O", 0.1807, 0.6195, 0.7725], ["Sn", 0.2205, 0.7029, 0.8925], ["O", 0.3882, 0.6709, 0.8297], ["O", 0.0746, 0.4264, 0.8849], ["Sn", 0.7751, 0.6783, 0.8661], ["Al", 0.5121, 0.3225, 0.6757], ["Al", 0.1619, 0.1613, 0.4989], ["O", 0.9545, 0.4803, 0.4669], ["Sn", 0.5785, 0.3041, 0.5838], ["O", 0.0517, 0.9765, 0.4703], ["N", 0.4876, 0.2497, 0.5299], ["N", 0.3012, 0.9992, 0.9609], ["O", 0.2728, 0.1114, 0.5813], ["Al", 0.6319, 0.589, 0.4835], ["O", 0.6191, 0.9056, 0.6392], ["O", 0.9115, 0.8816, 0.6596], ["O", 0.7745, 0.9773, 0.9489], ["O", 0.6753, 0.1874, 0.9068], ["O", 0.0843, 0.6976, 0.6225], ["O", 0.1581, 0.3443, 0.7359], ["O", 0.4207, 0.3229, 0.7249], ["Al", 0.6992, 0.2227, 0.8468], ["Sn", 0.1465, 0.181, 0.7704], ["N", 0.281, 0.8613, 0.7639], ["O", 0.486, 0.8003, 0.9604], ["O", 0.8894, 0.1496, 0.6959], ["Sn", 0.2583, 0.3746, 0.8991], ["N", 0.3057, 0.1953, 0.8931], ["O", 0.9924, 0.6016, 0.9521], ["O", 0.4449, 0.4484, 0.8014], ["Al", 0.039, 0.4528, 0.94], ["O", 0.36, 0.6705, 0.6398], ["Al", 0.0989, 0.0847, 0.5844], ["O", 0.3895, 0.4325, 0.6573], ["N", 0.8806, 0.4479, 0.6309], ["N", 0.2871, 0.7974, 0.4665], ["Al", 0.4895, 0.1865, 0.9018], ["O", 0.974, 0.826, 0.7545], ["O", 0.2467, 0.0234, 0.5092], ["O", 0.1723, 0.8136, 0.677], ["O", 0.5886, 0.6296, 0.865], ["N", 0.7508, 0.6737, 0.7953], ["N", 0.83, 0.3307, 0.8587], ["O", 0.1218, 0.024, 0.8109], ["O", 0.0923, 0.7622, 0.523], ["N", 0.7382, 0.4199, 0.7355], ["Al", 0.3903, 0.9873, 0.7823], ["Sn", 0.4656, 0.2717, 0.7879], ["Sn", 0.2664, 0.953, 0.703], ["Sn", 0.4374, 0.8278, 0.6126], ["O", 0.6264, 0.1319, 0.437], ["Sn", 0.3882, 0.4121, 0.5232], ["Sn", 0.4131, 0.0799, 0.5326], ["O", 0.0988, 0.793, 0.851], ["O", 0.0502, 0.1641, 0.5367], ["O", 0.4812, 0.9279, 0.5612], ["O", 0.5757, 0.6959, 0.5203], ["Sn", 0.5123, 0.8036, 0.8564], ["N", 0.324, 0.1408, 0.7991], ["O", 0.5752, 0.6862, 0.6099], ["O", 0.5189, 0.0215, 0.9064], ["Al", 0.3346, 0.1367, 0.6308], ["O", 0.4908, 0.6859, 0.7317], ["Al", 0.8472, 0.4143, 0.5007], ["Sn", 0.7923, 0.3245, 0.9224], ["O", 0.9552, 0.5479, 0.7224], ["O", 0.1126, 0.5163, 0.5656], ["Sn", 0.9124, 0.9623, 0.7183], ["O", 0.1677, 0.1976, 0.4474], ["O", 0.4703, 0.2253, 0.6271], ["N", 0.5238, 0.9066, 0.8041], ["Sn", 0.6643, 0.7421, 0.7433], ["N", 0.8137, 0.6951, 0.5826], ["O", 0.3225, 0.7556, 0.5603], ["O", 0.7775, 0.3023, 0.4696], ["Al", 0.2014, 0.6469, 0.5417], ["Sn", 0.8469, 0.5285, 0.7732], ["N", 0.1208, 0.1376, 0.9808], ["Al", 0.6475, 0.6114, 0.5641], ["O", 0.0957, 0.8086, 0.9372], ["Sn", 0.7443, 0.2373, 0.7296], ["Al", 0.0612, 0.8687, 0.6342], ["N", 0.6251, 0.1949, 0.6852]]}, "structure_after_r2scan": {"lattice_angstrom": [[10.88, 0.0, 0.0], [0.0, 10.88, 0.0], [0.0, 0.0, 32.119]], "sites_fractional": [["Si", 0.9727, 0.9518, 0.4229], ["Si", 0.2596, 0.2675, 0.4176], ["Si", 0.0157, 0.5253, 0.4242], ["Si", 0.2363, 0.7198, 0.4224], ["Si", 0.5255, 0.0227, 0.4326], ["Si", 0.7334, 0.2344, 0.429], ["Si", 0.4726, 0.461, 0.4228], ["Si", 0.7678, 0.7628, 0.4161], ["Si", 0.1182, 0.3804, 0.3796], ["Si", 0.38, 0.1189, 0.3835], ["Si", 0.1278, 0.865, 0.3798], ["Si", 0.3798, 0.6175, 0.3816], ["Si", 0.6272, 0.3676, 0.3823], ["Si", 0.878, 0.1227, 0.3866], ["Si", 0.6196, 0.8834, 0.3822], ["Si", 0.8801, 0.6218, 0.3766], ["Si", 0.9965, 0.2469, 0.3401], ["Si", 0.2513, 0.9989, 0.34], ["Si", 0.0017, 0.7493, 0.3366], ["Si", 0.2492, 0.5004, 0.3382], ["Si", 0.4994, 0.2461, 0.3394], ["Si", 0.7509, 0.004, 0.3406], ["Si", 0.5005, 0.7513, 0.3401], ["Si", 0.7475, 0.4965, 0.3389], ["Si", 0.125, 0.125, 0.2964], ["Si", 0.375, 0.375, 0.2964], ["Si", 0.125, 0.625, 0.2964], ["Si", 0.375, 0.875, 0.2964], ["Si", 0.625, 0.125, 0.2964], ["Si", 0.875, 0.375, 0.2964], ["Si", 0.625, 0.625, 0.2964], ["Si", 0.875, 0.875, 0.2964], ["Si", 0.0, 0.0, 0.254], ["Si", 0.25, 0.25, 0.254], ["Si", 0.0, 0.5, 0.254], ["Si", 0.25, 0.75, 0.254], ["Si", 0.5, 0.0, 0.254], ["Si", 0.75, 0.25, 0.254], ["Si", 0.5, 0.5, 0.254], ["Si", 0.75, 0.75, 0.254], ["Si", 0.125, 0.375, 0.2117], ["Si", 0.375, 0.125, 0.2117], ["Si", 0.125, 0.875, 0.2117], ["Si", 0.375, 0.625, 0.2117], ["Si", 0.625, 0.375, 0.2117], ["Si", 0.875, 0.125, 0.2117], ["Si", 0.625, 0.875, 0.2117], ["Si", 0.875, 0.625, 0.2117], ["Si", 0.0, 0.25, 0.1694], ["Si", 0.25, 0.0, 0.1694], ["Si", 0.0, 0.75, 0.1694], ["Si", 0.25, 0.5, 0.1694], ["Si", 0.5, 0.25, 0.1694], ["Si", 0.75, 0.0, 0.1694], ["Si", 0.5, 0.75, 0.1694], ["Si", 0.75, 0.5, 0.1694], ["Si", 0.125, 0.125, 0.127], ["Si", 0.375, 0.375, 0.127], ["Si", 0.125, 0.625, 0.127], ["Si", 0.375, 0.875, 0.127], ["Si", 0.625, 0.125, 0.127], ["Si", 0.875, 0.375, 0.127], ["Si", 0.625, 0.625, 0.127], ["Si", 0.875, 0.875, 0.127], ["Si", 0.9952, 0.9974, 0.082], ["Si", 0.2484, 0.2557, 0.0861], ["Si", 0.0042, 0.4982, 0.0832], ["Si", 0.2413, 0.7571, 0.0842], ["Si", 0.5005, 0.0019, 0.0845], ["Si", 0.7512, 0.2506, 0.0837], ["Si", 0.4982, 0.5006, 0.0857], ["Si", 0.7535, 0.748, 0.0837], ["Si", 0.1382, 0.384, 0.0409], ["Si", 0.3691, 0.1303, 0.0452], ["Si", 0.1147, 0.8674, 0.037], ["Si", 0.3965, 0.6557, 0.049], ["Si", 0.6193, 0.3759, 0.0435], ["Si", 0.8786, 0.1314, 0.0396], ["Si", 0.6417, 0.8896, 0.0438], ["Si", 0.8588, 0.6003, 0.0421], ["Si", 0.015, 0.2479, 0.9988], ["Si", 0.221, 0.0336, 0.0043], ["Si", 0.0955, 0.7176, 0.979], ["Si", 0.2603, 0.4933, 0.9894], ["Si", 0.515, 0.2246, 0.0007], ["Si", 0.7367, 0.0274, 0.9954], ["Si", 0.5327, 0.7545, 0.0037], ["Si", 0.7073, 0.5193, 0.9964], ["N", 0.6762, 0.4567, 0.9485], ["Al", 0.4141, 0.9245, 0.9344], ["O", 0.6859, 0.6671, 0.4426], ["Sn", 0.998, 0.9119, 0.8954], ["N", 0.938, 0.3349, 0.9614], ["Sn", 0.3468, 0.684, 0.7677], ["N", 0.0273, 0.2352, 0.6078], ["O", 0.4098, 0.4997, 0.9857], ["O", 0.0227, 0.9318, 0.5813], ["O", 0.9282, 0.3772, 0.5476], ["O", 0.6745, 0.8509, 0.8814], ["Sn", 0.7525, 0.791, 0.6381], ["N", 0.7035, 0.9418, 0.7296], ["Al", 0.2811, 0.3825, 0.6945], ["N", 0.5208, 0.4831, 0.5738], ["Al", 0.8762, 0.3121, 0.5981], ["N", 0.8691, 0.8526, 0.4396], ["Sn", 0.9576, 0.5853, 0.5959], ["N", 0.1113, 0.0682, 0.7194], ["Al", 0.0864, 0.3238, 0.5565], ["O", 0.3625, 0.365, 0.4359], ["Al", 0.203, 0.1314, 0.8497], ["Al", 0.2085, 0.1194, 0.9331], ["Al", 0.164, 0.8739, 0.4909], ["Sn", 0.5649, 0.0268, 0.6857], ["O", 0.6287, 0.6454, 0.9929], ["O", 0.5281, 0.2546, 0.8521], ["Sn", 0.0647, 0.1844, 0.6679], ["Al", 0.4766, 0.5485, 0.6297], ["Al", 0.5042, 0.4426, 0.9449], ["Al", 0.9789, 0.3656, 0.843], ["O", 0.4331, 0.4685, 0.8954], ["N", 0.7374, 0.6855, 0.6885], ["N", 0.4802, 0.9777, 0.4807], ["O", 0.4741, 0.2799, 0.9525], ["O", 0.1265, 0.026, 0.6389], ["O", 0.2382, 0.3361, 0.5443], ["Al", 0.2031, 0.6654, 0.6603], ["O", 0.7321, 0.0652, 0.8509], ["O", 0.114, 0.2677, 0.8339], ["N", 0.8794, 0.0802, 0.7771], ["Al", 0.1014, 0.5089, 0.7416], ["Sn", 0.4291, 0.8113, 0.5081], ["O", 0.1973, 0.5355, 0.6936], ["O", 0.5192, 0.4901, 0.4707], ["O", 0.3607, 0.8418, 0.8888], ["Sn", 0.111, 0.856, 0.792], ["O", 0.9912, 0.4542, 0.7963], ["N", 0.6172, 0.1186, 0.994], ["O", 0.3056, 0.5719, 0.5093], ["Al", 0.6838, 0.0133, 0.9027], ["O", 0.1218, 0.0537, 0.8923], ["O", 0.4291, 0.0334, 0.7304], ["O", 0.6061, 0.4566, 0.6552], ["Sn", 0.9026, 0.8524, 0.5362], ["N", 0.6455, 0.2057, 0.7848], ["O", 0.7355, 0.5254, 0.5208], ["N", 0.1958, 0.4238, 0.949], ["Al", 0.4725, 0.536, 0.847], ["O", 0.2256, 0.644, 0.9901], ["Sn", 0.6808, 0.0167, 0.7925], ["Sn", 0.7763, 0.507, 0.6786], ["N", 0.3889, 0.9838, 0.6525], ["O", 0.2476, 0.2366, 0.6653], ["N", 0.9296, 0.173, 0.7883], ["O", 0.7389, 0.2391, 0.5894], ["O", 0.126, 0.6223, 0.4344], ["O", 0.179, 0.6213, 0.7731], ["Sn", 0.2259, 0.6988, 0.8876], ["O", 0.3872, 0.6756, 0.8289], ["O", 0.0453, 0.4455, 0.886], ["Sn", 0.7747, 0.687, 0.8639], ["Al", 0.5093, 0.3292, 0.6742], ["Al", 0.1277, 0.1139, 0.4907], ["O", 0.9542, 0.4837, 0.4673], ["Sn", 0.5766, 0.3016, 0.5805], ["O", 0.0549, 0.9842, 0.4669], ["N", 0.4851, 0.2513, 0.5274], ["N", 0.3016, 0.0078, 0.9605], ["O", 0.2723, 0.1047, 0.5811], ["Al", 0.6343, 0.5929, 0.4846], ["O", 0.6184, 0.9135, 0.6381], ["O", 0.9089, 0.8918, 0.6605], ["O", 0.7738, 0.9831, 0.9483], ["O", 0.6696, 0.1923, 0.9087], ["O", 0.0715, 0.7024, 0.6262], ["O", 0.158, 0.3499, 0.7357], ["O", 0.419, 0.3308, 0.724], ["Al", 0.6924, 0.2283, 0.8474], ["Sn", 0.134, 0.1881, 0.7709], ["N", 0.2798, 0.8662, 0.7638], ["O", 0.4818, 0.8046, 0.9605], ["O", 0.8909, 0.166, 0.697], ["Sn", 0.2448, 0.3893, 0.8895], ["N", 0.3028, 0.2055, 0.8929], ["O", 0.0013, 0.6072, 0.9658], ["O", 0.439, 0.4517, 0.8029], ["Al", 0.0336, 0.4624, 0.9416], ["O", 0.3557, 0.6746, 0.6392], ["Al", 0.1005, 0.083, 0.5835], ["O", 0.3852, 0.435, 0.6553], ["N", 0.8787, 0.453, 0.6302], ["N", 0.2874, 0.7939, 0.4651], ["Al", 0.482, 0.1913, 0.9018], ["O", 0.9679, 0.8348, 0.7569], ["O", 0.2366, 0.0078, 0.5108], ["O", 0.1719, 0.8186, 0.6774], ["O", 0.5893, 0.6366, 0.8629], ["N", 0.751, 0.6832, 0.7944], ["N", 0.8188, 0.3374, 0.8599], ["O", 0.1188, 0.0303, 0.8123], ["O", 0.0836, 0.7637, 0.5207], ["N", 0.7409, 0.4285, 0.7351], ["Al", 0.387, 0.9952, 0.7817], ["Sn", 0.4601, 0.2767, 0.7871], ["Sn", 0.2638, 0.9605, 0.7021], ["Sn", 0.4328, 0.8326, 0.611], ["O", 0.6299, 0.13, 0.439], ["Sn", 0.3878, 0.4206, 0.5255], ["Sn", 0.4018, 0.0839, 0.5303], ["O", 0.1035, 0.7982, 0.8507], ["O", 0.0587, 0.1661, 0.5349], ["O", 0.4776, 0.9334, 0.5602], ["O", 0.5738, 0.6994, 0.521], ["Sn", 0.5122, 0.8095, 0.8546], ["N", 0.317, 0.1485, 0.7983], ["O", 0.5702, 0.6912, 0.6097], ["O", 0.5145, 0.0261, 0.9065], ["Al", 0.3348, 0.1406, 0.6295], ["O", 0.4904, 0.6914, 0.7319], ["Al", 0.8483, 0.417, 0.5009], ["Sn", 0.7896, 0.3273, 0.9231], ["O", 0.9582, 0.557, 0.7219], ["O", 0.1047, 0.5372, 0.5644], ["Sn", 0.9126, 0.9741, 0.7193], ["O", 0.1868, 0.2164, 0.4573], ["O", 0.4705, 0.2289, 0.6258], ["N", 0.5223, 0.9176, 0.8041], ["Sn", 0.6631, 0.7534, 0.7422], ["N", 0.8098, 0.7031, 0.5825], ["O", 0.3152, 0.7634, 0.5594], ["O", 0.7797, 0.3013, 0.471], ["Al", 0.1979, 0.652, 0.5392], ["Sn", 0.8487, 0.5397, 0.7715], ["N", 0.1186, 0.1406, 0.9816], ["Al", 0.6459, 0.616, 0.5647], ["O", 0.1167, 0.7988, 0.9358], ["Sn", 0.7403, 0.2465, 0.7293], ["Al", 0.0568, 0.8728, 0.6348], ["N", 0.6208, 0.2018, 0.6855]]}, "definitions": "The barrier for holes is the channel's valence edge less the insulator's, and that for electrons is the insulator's conduction edge less the channel's. By our own rule, the glass's valence edge passes over one filled level for every 20 anions, which in oxides usually puts it 0.2 to 0.7 eV under the highest, and with nitrogen can put it further. Its conduction edge passes over up to as many empty levels that are spread over fewer than ten atoms.", "notes_on_the_results": {"why_null": "Most of this design's stacks have no gap, so charge can cross their interfaces and pin the line-up. The mean barriers are left null, as are those of each stack with no gap."}, "run_times": ["r²SCAN and HSE06 on the channel's crystal in our DFT code (8 atoms): 26 s on 16 vCPUs (Intel Xeon).", "melt, quench and vibrations of the glass with PET-MAD, 6 runs (121 atoms): 2,800 to 3,407 s each on 4 vCPUs (AMD EPYC).", "r²SCAN relaxation of the glass in our DFT code, 6 runs (121 atoms): 227 to 427 s each on 16 vCPUs (AMD EPYC).", "levels of the glass in our DFT code, once with HSE06 and twice with dielectric-dependent PBE0, 6 runs (121 atoms): 263 to 874 s each on 16 vCPUs (AMD EPYC, Intel Xeon).", "melt and quench of the insulator on the channel with PET-MAD, 10 runs (238 atoms): 907 to 1,417 s each on 16 vCPUs (AMD EPYC).", "r²SCAN relaxation of the stack in our DFT code, 10 runs (238 atoms): 168 to 496 s each on 16 vCPUs (AMD EPYC, Intel Xeon)."]}